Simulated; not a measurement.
{"formula": "SrIn2Ge", "space_group": "P2_1/m", "property": "plasma frequency and Fermi velocity", "method": {"name": "r²SCAN", "program": "The DFT code and BoltzTraP2 26.3.1", "known_error": "In our tests on 28 metals, its plasma frequencies missed the measured ones by 13% in the median and were mostly too high, most of all in the magnets Fe and FeSn, at 1.7 and 2.6 times the measured."}, "notes": ["BoltzTraP2 interpolated the bands from 1944 irreducible k-points. The sums over the Fermi surface are at 300 K, without spin–orbit coupling. The plasma frequency is Drude's, unscreened. All electrons are taken to have one mean free path λ, which isn't calculated. Correlations that make electrons heavier are left out."], "structure": {"cell": {"a": 4.888, "b": 4.824, "c": 9.774, "beta": 101.31}, "sites": [["Sr", "2e", 0.0786, 0.25, 0.2085], ["In", "2e", 0.5452, 0.25, 0.9319], ["In", "2e", 0.7365, 0.25, 0.502], ["Ge", "2e", 0.3055, 0.25, 0.6566]], "relaxed_in": "r²SCAN", "starting_structure": "a calculated one from the Alexandria database"}, "values": {"plasma_frequency_eV": 2.98, "rms_fermi_velocity_1e5_m_per_s": 6.06, "resistivity_times_mean_free_path_1e-16_ohm_m2": 37.1, "lowest_plasma_frequency_eV": 1.69, "highest_plasma_frequency_eV": 3.65, "resistivity_times_mean_free_path_along_best_axis_1e-16_ohm_m2": 26.1, "resistivity_times_mean_free_path_along_worst_axis_1e-16_ohm_m2": 83.8}, "ground_state": {"method": "r²SCAN", "program": "dft", "energy_above_hull_meV_per_atom": 107, "magnetic_order": "none"}, "notes_on_the_results": {"notes": ["The plasma frequency is 3.65 eV along b, 3.24 at 4° from the normal to the bc plane and 1.69 at 4° from c, with a root mean square of 2.98. On their own k-mesh, these sums have 0.26 states per eV and atom at the Fermi level.", "The resistivity times λ is 26.1 × 10⁻¹⁶ Ω m² along b, 32.7 normal to the bc plane and 83.8 along c, with a harmonic mean of 37.1."]}, "run_times": {"this_property": ["r²SCAN single point with band energies, 7 runs (8 atoms, 196 k-points): from 9 s (bands at 320 k-points) to 29 s (bands at 1,944 k-points) on 16 vCPUs (AMD EPYC), summing to 1.7 min.", "BoltzTraP2, band interpolation and Boltzmann transport, 4 runs (8 atoms, 5 bands): from 4 s (102 irreducible k-points) to 32 s (1,944 irreducible k-points) on 4 vCPUs (AMD EPYC), summing to 50 s.", "Together these used 31 vCPU-minutes."]}}